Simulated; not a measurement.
{"formula": "PbSiO3", "space_group": "P2/c", "property": "refractive index and optical absorption", "method": {"name": "r²SCAN by independent particles, moved to HSE06's gap, without excitons, local fields, phonons or spin–orbit coupling", "program": "dft", "known_error": "In our tests on 54 crystals with direct gaps over 1.2 eV, it missed the refractive index measured below the gap by 3% on average, while Abbe numbers were about a quarter too high, and absorption near the edge was often only half the measured."}, "notes": ["If p, d or f levels of Pb form a band edge, spin–orbit coupling mixes them, which can brighten a weak or forbidden transition, though not one that parity forbids, and can shrink the spread between polarisations.", "The onsets share the error of HSE06's gap. In our tests on 56 compounds of Tl, Pb or Bi, HSE06 without spin–orbit coupling missed the measured gap by 0.5 eV on average, and was usually too wide.", "Coordinates of k are in the reciprocal axes of the conventional cell.", "The remaining notes are on the crystal's structure and ground state.", "The gap in r²SCAN is typically 20 to 30% too narrow, by our tests.", "With spin–orbit coupling a gap in r²SCAN is usually too narrow, so it needn't be nearer the real one than the gap without."], "caution": "Some of these results are doubtful; see the notes after them.", "values": {"refractive_index_at_long_wavelengths": 1.91, "electronic_permittivity": 3.64, "refractive_index_at_589_nm": 1.95, "refractive_index_at_589_nm_by_polarisation": {"at 43° from a": 1.94, "along b": 1.95, "at 13° from c": 1.96}, "birefringence_at_long_wavelengths": 0.017, "birefringence_at_589_nm": 0.021, "abbe_number": 30, "onset_of_direct_absorption_at_1_per_μm_eV": 4.64, "onset_above_band_gap_eV": 0.41, "onset_of_direct_absorption_at_10_per_μm_eV": 5.17, "direct_absorption_at_589_nm_per_μm": 0, "efficiency_of_an_ideal_solar_cell_0.5_μm_thick_by_direct_absorption_percent": 0.0}, "measured": ["Measured: refractive index 1.947 (alamosite, at 589 nm, least principal value).", "Measured: refractive index 1.947 (at 589 nm, least principal value).", "Measured: refractive index 1.961 (monoclinic, at 589 nm, middle principal value).", "Measured: refractive index 1.968 (at 589 nm, greatest principal value).", "Measured: refractive index 1.961 (at 589 nm, middle principal value).", "Measured: size of the birefringence 0.021 (alamosite, single crystal, at 589 nm)."], "structure": {"cell": {"a": 11.251, "b": 7.059, "c": 13.023, "beta": 119.75}, "sites": [["Pb", "4g", 0.1284, 0.4395, 0.1747], ["Pb", "4g", 0.1998, 0.1942, 0.9002], ["Pb", "4g", 0.4365, 0.117, 0.3464], ["Si", "4g", 0.1382, 0.0943, 0.6079], ["Si", "4g", 0.2497, 0.3194, 0.4623], ["Si", "4g", 0.4634, 0.3729, 0.8456], ["O", "2a", 0, 0, 0], ["O", "2f", 0.5, 0.7268, 0.25], ["O", "4g", 0.1006, 0.2153, 0.695], ["O", "4g", 0.1412, 0.4552, 0.3567], ["O", "4g", 0.1839, 0.2611, 0.5456], ["O", "4g", 0.2465, 0.0734, 0.1688], ["O", "4g", 0.2832, 0.1313, 0.4114], ["O", "4g", 0.3629, 0.4482, 0.2887], ["O", "4g", 0.388, 0.4444, 0.5445], ["O", "4g", 0.4002, 0.209, 0.8912]], "relaxed_in": "r²SCAN", "starting_structure": "a measured one from the Crystallography Open Database"}, "ground_state": {"method": "r²SCAN", "program": "dft", "energy_above_hull_meV_per_atom": 0, "magnetic_order": "none"}, "notes_on_the_results": {"notes": ["Every transition is moved up by 0.72 eV, which makes the least direct gap 4.26 eV, as in HSE06. The band gap in HSE06 is 4.23 eV, and without phonons nothing is absorbed between the two.", "The transition across r²SCAN's least direct gap, at the zone-boundary point k = (0, 0.5, 0), is weak: its Kane energy 2|p|²/m is 0.05 eV, as a mean over polarisations. That is summed over the 2 transitions within about 0.03 eV of the lowest. The first transition at that point whose mean Kane energy is 1 eV or more lies 0.79 eV higher.", "Direct absorption that is under 1 per μm, but can still matter in a thick piece, begins at the least direct gap of 4.26 eV.", "Some polarisation reaches 1 per μm at 4.60 eV, and at 4.88 eV all of them do, a spread of 0.28 eV. The first polarisation lies along a and the last along b, 90° apart.", "Up to 11 eV, the mean ε₂, smoothed by 0.1 eV, has a peak of 4.8 at 7.5 eV.", "Spin–orbit coupling, which is left out, narrows the least direct gap by 0.20 eV, and may move the onsets by as much.", "The remaining notes are on the crystal's structure and ground state.", "The ground state's band edges weren't searched for again with spin–orbit coupling, so its gap with that may be too wide."]}, "run_times": {"this_property": ["HSE06 single point with band energies (60 atoms, 9 k-points, bands at 8 k-points): 44 s on 32 vCPUs (AMD EPYC).", "r²SCAN single point with independent-particle optics (60 atoms, 24 k-points, 12-point k-mesh for the optics, 403 bands, k·p interpolation between the k-points): 65 s on 16 vCPUs (AMD EPYC).", "r²SCAN single point with independent-particle optics (60 atoms, 24 k-points, 1 k-point for the optics, 106 empty bands): 39 s on 16 vCPUs (AMD EPYC).", "Together these used 51 vCPU-minutes."]}}